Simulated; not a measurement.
{"formula": "PdP2", "space_group": "C2/c", "property": "barrier to an atom's migration", "of": {"atom": "P", "mechanism": "vacancy", "path": "the easiest"}, "method": {"name": "r²SCAN in a supercell, on paths from nudged elastic bands in the learned potential PET-MAD", "program": "Our DFT code, with UPET 0.3.1 and ASE 3.30 for the paths", "known_error": ""}, "notes": ["The barrier is the least energy, above the lowest form of one isolated vacancy, at which the hops that were found join into an endless path. The energy to make the vacancy, its binding to other defects, and zero-point motion are left out.", "The supercell has 48 atoms and repeats every 9.1 Å, with the crystal's lattice held. The supercell is neutral, but its vacancy may pass charge to the crystal's bands, and a real one may be charged.", "The potential's own figures and the size corrections come from structures that the learned potential PET-MAD relaxed and DFT didn't. The potential was trained on r²SCAN.", "Each energy has its own size correction, for the strain between the defect and its periodic copies, which the potential finds in a cell of 288 atoms.", "For such a defect a potential can be much farther from DFT than for a simple ion in a salt.", "The search follows a limited number of forms and hops, and can miss a lower path.", "Fixed settings of the search for hops, unless a run says otherwise: BFGS relaxes the defect's forms to 0.015 eV/Å or for 150 steps, whichever comes first. Each hop is first relaxed halfway along, in up to 5 of the roomiest ways past the atoms in between. Only hops that may bear on a barrier, and a few more, get a band, by one of those ways. Another way gets one only if its middle lies below that band's top, so a lower way can be missed. A band starts with 5 to 9 images between its ends, and has springs of 1 eV/Å² and the improved tangent. FIRE moves it to 0.3 eV/Å or for 25 steps, and then, with its top image climbing and looser limits for the others, to 0.04 eV/Å or for 80 steps. A band that passes a resting place is split there. A top image that hasn't settled is then moved on its own, by BFGS. A hop is given up if its ends relax to other places, if over 0.12 eV/Å is left on its top image, or if an atom jumps over 2.2 Å between images. In a larger cell BFGS relaxes each form and saddle to 0.01 eV/Å or for 110 steps, with a saddle kept from moving along its unstable mode, or along its band if none is found. It counts as lost there if its fastest atom's distance to one of its 4 nearest neighbours changes by over 0.3 Å. Any band still running 120 minutes into the search is stopped, and so is any relaxation at 180 minutes.", "Fixed settings of the denser bands in PET-MAD: up to 12 hops that still have no saddle, and may decide the easiest path or the barrier that was asked for, get such bands from two starts, and keep the lower. Those have 7 to 35 images between their ends, whatever number the run has set, and springs of 5 eV/Å². FIRE moves them whole for up to 250 steps, and only then do their top images climb, by BFGS. They are given up 220 minutes into the search, and in this potential the search's other two limits on time are 180 minutes longer than usual.", "Fixed settings of DFT's correction of a hop: it takes up to 10 quasi-Newton steps, which start from the potential's force constants and move no atom over 0.2 Å. They end once the next is predicted to change the energy by under 0.02 eV, or 0.06 after the last that is allowed, and that change is added. A saddle whose first forces reach 0.15 eV/Å (rms) is also tested by a step off it, if any step is left."], "structure": {"cell": {"a": 6.894, "b": 5.864, "c": 5.887, "beta": 121.67}, "sites": [["Pd", "4c", 0.25, 0.25, 0], ["P", "8f", 0.1862, 0.1241, 0.334]], "relaxed_in": "r²SCAN", "starting_structure": "a calculated one from the Materials Project"}, "values": {"barrier_eV": 0.93, "path_crosses_the_crystal": "along [101]", "hops_calculated_in_DFT": [{"between": "two P sites", "length_Å": 2.23, "saddle_above_the_lowest_form_eV": 0.93}], "neighbours_of_the_moving_atom": {"at_the_limiting_saddle": "4 Pd at 2.69 to 3.10 Å and 2 P at 2.52 to 2.56 Å", "nearest_other_atom_there": "P at 2.96 Å", "nearest_Pd_there_had_they_not_moved": "2.78 to 3.09 Å", "nearest_Pd_when_it_is_on_its_lattice_site": "2 at 2.35 Å"}, "size_correction_in_the_barrier_eV": -0.04, "by_the_learned_potential_alone": {"barrier_eV": 0.82, "energies_along_the_limiting_hop_without_size_correction_eV": [0.0, 0.11, 0.58, 0.87, 0.59, 0.12, 0.01], "limiting_hop_bows_by_Å": 0.4}}, "ground_state": {"method": "r²SCAN", "program": "our DFT code", "energy_above_hull_meV_per_atom": 0, "magnetic_order": "none"}, "repeats": [{"of": "a search for hops corrected by DFT", "report": ["Barrier for P by vacancies in a neutral cell, with the same supercell, vacancy and saddle calculated again in VASP: 0.94 eV. The barrier includes the same −0.04 eV for the cell's size, from structures that the potential relaxed and DFT didn't.", "Only the lowest vacancy and the limiting saddle were repeated. The hops, and any correction for the cell's size, come from structures that the potential relaxed and DFT didn't."]}], "notes_on_the_results": {"notes": ["The path also needs 1 other kind of hop, with a lower saddle, which this calculation left to the potential.", "The supercell's net moment is 1.0 μB with the vacancy at rest, and 0.9 at the saddle. Each was started from one pattern of spins, and other states of the spins or orbitals, which weren't searched, could shift the barrier.", "On the potential's vacancy and saddle, r²SCAN found forces of 0.11 eV/Å (rms). Relaxing them in r²SCAN moved atoms by up to 0.20 Å. That took 1 step for the vacancy and 1 step for the saddle.", "Of 13 candidate hops, the potential has a finished band for 8. With no correction for the cell's size, it has the limiting hop's top at 0.87 eV. The lowest hops that this calculation left to the potential are one of 2.21 Å along [201], with its top at 0.22 eV; one of 3.47 Å along ⟨212⟩, at 1.80 eV; one of 3.28 Å along ⟨012⟩, at 2.30 eV. Those with no finished band include one of 4.70 Å, whose roughly relaxed middle lies at 2.85 eV.", "Joining hops into one network in all three directions takes 2.81 eV, by a calculation that rests partly on structures which only the potential relaxed.", "In the supercell the potential has 0.87 eV for the saddle that limits its own easiest path, and on the same structures, with no atom moved, a second potential, PET-OMat, has 0.91 eV.", "The remaining notes are on the crystal's structure and ground state.", "At its size, the gap in r²SCAN is typically 20 to 40% too narrow, by our tests, and can be under half the real one."]}, "run_times": {"this_property": ["The learned potential PET-MAD, relaxations and nudged elastic bands for a vacancy's hops, then single points of the smaller cell in PET-OMat (47 atoms, at least 8 paths, minima and saddles relaxed again with 287 atoms): 15 min on 16 vCPUs (AMD EPYC).", "The learned potential PET-MAD, finite-difference Hessian to precondition DFT's steps, 2 runs (47 atoms): 38 to 40 s each on 4 vCPUs (AMD EPYC).", "Our DFT code, r²SCAN single point, 4 runs (47 atoms, 9 k-points, spin-polarised): 19 to 29 s each on 16 vCPUs (AMD EPYC), summing to 1.7 min.", "Together these used 4.5 vCPU-hours."]}}